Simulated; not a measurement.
{"material": "Zn(0001) on NiSi₂(110) (fluorite structure)", "family": "metal films on silicides and a germanide", "design": {"metal": "Zn(0001)", "substrate": "NiSi2(110)"}, "interface": "Zn(0001) on NiSi₂(110) (fluorite structure)", "metal_structure": "hcp", "model": "A clean film on a clean face, at 0 K. It is strained to a common cell with at least six of its atoms to a layer, and never to a smaller one or a multiple of that, even where the two lattices match, so it usually meets the face at many different sites. The work of adhesion is the work to part them, or twice the metal's surface energy if that is less. The contact angle follows from it by the Young–Dupré equation.", "method": "r²SCAN+rVV10 with PAW at 450 eV, in the DFT code. The learned potential PET-MAD searched for the face's reconstruction and the film's placing, and DFT relaxed the lowest that it found, with the ceramic's lower half held and the film's outer layers rigid. There is no dipole correction. Each material's crystal and surface energy, and an insulator's band edges, were calculated once beforehand, and aren't among this design's timed runs.", "check_against_measurements": {"summary": "No measurement of wetting was found for these crystals, so the values are unchecked. On insulating oxides and halides, the same method's changes were 0.73 J/m² off, against 0.84 for predicting none.", "properties": {}}, "known_limit": "The work to part is the strained film's, while the metal's surface energy is the unstrained one. The contact angle, the cap on the work of adhesion and any interface energy therefore mix the two, and may be biased where the strain changes the film's area by over 5%, as it does in this cell. The size of that bias wasn't calculated.", "work_of_adhesion_J_per_m2": 1.15, "work_to_part_J_per_m2": 1.46, "work_to_part_before_sides_relax_J_per_m2": 2.19, "work_to_part_by_PET_MAD_J_per_m2": 1.27, "given_back_as_sides_relax_J_per_m2": {"film": 0.68, "ceramic": 0.05}, "contact_angle_degrees": 0, "metal_surface_energy_J_per_m2": 0.58, "ceramic_surface_energy_mean_of_both_faces_J_per_m2": 1.48, "first_layer_above_highest_ceramic_atom_angstrom": 2.45, "first_layer_to_nearest_ceramic_atom": {"Zn–Ni": {"least_angstrom": 2.42, "mean_angstrom": 3.18, "film_atoms": 11, "film_atoms_near_the_least": 6, "near_means_within_angstrom": 0.35}, "Zn–Si": {"least_angstrom": 2.46, "mean_angstrom": 2.87, "film_atoms": 11, "film_atoms_near_the_least": 8, "near_means_within_angstrom": 0.35}}, "in_the_top_angstrom_of_a_cell_of_the_bare_face": "2 Si and 1 Ni", "area_angstrom2": 61.3, "film_principal_strains": [0.0009, -0.0614], "angle_as_laid_between_film_shortest_in_plane_bond_and_face_shortest_repeat_degrees": 11.4, "k_mesh": [4, 3, 1], "crystals": ["NiSi₂ is indexed in Fm-3m, with a = 5.376 Å, as DFT relaxed it. It started from the Crystallography Open Database's entry 1537763, which PET-MAD relaxed first."], "structure_relaxed_by_PET_MAD": {"cell_angstrom": [[3.802, 5.376, 0.0], [-7.603, 5.376, 0.0], [0.0, 0.0, 28.97]], "elements": ["Ni", "Ni", "Ni", "Si", "Si", "Si", "Si", "Si", "Si", "Ni", "Ni", "Ni", "Si", "Si", "Si", "Si", "Si", "Si", "Ni", "Ni", "Ni", "Si", "Si", "Si", "Si", "Si", "Si", "Ni", "Ni", "Ni", "Si", "Si", "Si", "Si", "Si", "Si", "Ni", "Ni", "Ni", "Si", "Si", "Si", "Si", "Si", "Si", "Zn", "Zn", "Zn", "Zn", "Zn", "Zn", "Zn", "Zn", "Zn", "Zn", "Zn", "Zn", "Zn", "Zn", "Zn", "Zn", "Zn", "Zn", "Zn", "Zn", "Zn", "Zn", "Zn", "Zn", "Zn", "Zn", "Zn", "Zn", "Zn", "Zn", "Zn", "Zn", "Zn", "Zn", "Zn", "Zn", "Zn", "Zn", "Zn", "Zn", "Zn", "Zn", "Zn", "Zn"], "positions_angstrom": [[-1.903, 8.063, 5.594], [1.898, 2.687, 5.594], [-1.903, 2.687, 5.594], [-3.804, 6.635, 5.5], [-0.002, 1.258, 5.5], [-0.002, 6.635, 5.5], [-3.804, 9.492, 5.5], [-0.002, 4.116, 5.5], [-3.804, 4.116, 5.5], [-3.801, 5.376, 7.509], [-7.602, 5.376, 7.509], [0.001, 5.376, 7.509], [-1.9, 9.407, 7.402], [1.901, 4.031, 7.402], [-1.9, 4.031, 7.402], [-1.901, 6.721, 7.402], [-5.702, 6.721, 7.402], [-1.901, 1.345, 7.402], [-1.901, 8.064, 9.35], [1.901, 2.688, 9.35], [-1.901, 2.688, 9.35], [-3.802, 6.72, 9.35], [-0.0, 1.344, 9.35], [-0.0, 6.72, 9.35], [-3.802, 9.408, 9.35], [-0.0, 4.032, 9.35], [-3.802, 4.032, 9.35], [-3.804, 5.359, 11.252], [3.81, 5.386, 11.228], [-0.003, 5.383, 11.23], [-1.911, 9.391, 11.278], [1.906, 4.042, 11.267], [-1.89, 4.029, 11.252], [-1.907, 6.722, 11.285], [-5.702, 6.735, 11.272], [-1.896, 1.339, 11.25], [-1.947, 8.065, 13.138], [-5.715, 8.099, 13.116], [-1.877, 2.663, 13.074], [-3.847, 6.664, 13.163], [0.027, 1.305, 13.203], [-0.012, 6.734, 13.162], [-3.802, 9.487, 13.194], [-0.017, 4.079, 13.188], [-3.801, 4.01, 13.21], [1.787, 9.223, 15.197], [0.173, 5.538, 15.322], [3.754, 8.626, 16.646], [-0.367, 10.635, 15.411], [-0.844, 8.021, 15.511], [1.857, 11.283, 16.595], [-2.327, 12.324, 15.343], [-2.768, 10.053, 16.341], [0.429, 13.146, 15.364], [-5.095, 12.117, 15.387], [-5.344, 9.476, 15.282], [0.472, 9.515, 17.846], [-0.25, 7.137, 18.062], [2.951, 10.067, 18.78], [-1.298, 11.535, 17.965], [-1.891, 9.104, 18.8], [-2.732, 6.637, 18.873], [-2.798, 13.488, 18.865], [-3.745, 10.966, 18.762], [-4.303, 8.562, 17.783], [2.18, 7.565, 18.573], [-6.049, 10.603, 17.646], [0.884, 8.205, 21.1], [0.193, 5.761, 21.1], [3.303, 8.694, 21.1], [-0.844, 10.16, 21.1], [-1.535, 7.716, 21.1], [1.575, 10.649, 21.1], [-2.572, 12.115, 21.1], [-3.263, 9.671, 21.1], [-0.153, 12.604, 21.1], [-4.991, 11.626, 21.1], [-5.682, 9.182, 21.1], [0.539, 9.671, 23.47], [-0.153, 7.227, 23.47], [2.958, 10.16, 23.47], [-1.189, 11.626, 23.47], [-1.881, 9.182, 23.47], [-2.572, 6.738, 23.47], [-2.917, 13.581, 23.47], [-3.609, 11.137, 23.47], [-4.3, 8.694, 23.47], [2.267, 7.716, 23.47], [-6.028, 10.648, 23.47]]}, "structure_relaxed_by_DFT": {"cell_angstrom": [[3.802, 5.376, 0.0], [-7.603, 5.376, 0.0], [0.0, 0.0, 28.97]], "elements": ["Ni", "Ni", "Ni", "Si", "Si", "Si", "Si", "Si", "Si", "Ni", "Ni", "Ni", "Si", "Si", "Si", "Si", "Si", "Si", "Ni", "Ni", "Ni", "Si", "Si", "Si", "Si", "Si", "Si", "Ni", "Ni", "Ni", "Si", "Si", "Si", "Si", "Si", "Si", "Ni", "Ni", "Ni", "Si", "Si", "Si", "Si", "Si", "Si", "Zn", "Zn", "Zn", "Zn", "Zn", "Zn", "Zn", "Zn", "Zn", "Zn", "Zn", "Zn", "Zn", "Zn", "Zn", "Zn", "Zn", "Zn", "Zn", "Zn", "Zn", "Zn", "Zn", "Zn", "Zn", "Zn", "Zn", "Zn", "Zn", "Zn", "Zn", "Zn", "Zn", "Zn", "Zn", "Zn", "Zn", "Zn", "Zn", "Zn", "Zn", "Zn", "Zn", "Zn"], "positions_angstrom": [[-1.903, 8.063, 5.594], [1.898, 2.687, 5.594], [-1.903, 2.687, 5.594], [-3.804, 6.635, 5.5], [-0.002, 1.258, 5.5], [-0.002, 6.635, 5.5], [-3.804, 9.492, 5.5], [-0.002, 4.116, 5.5], [-3.804, 4.116, 5.5], [-3.801, 5.376, 7.509], [-7.602, 5.376, 7.509], [0.001, 5.376, 7.509], [-1.9, 9.407, 7.402], [1.901, 4.031, 7.402], [-1.9, 4.031, 7.402], [-1.901, 6.721, 7.402], [-5.702, 6.721, 7.402], [-1.901, 1.345, 7.402], [-1.901, 8.064, 9.35], [1.901, 2.688, 9.35], [-1.901, 2.688, 9.35], [-3.802, 6.72, 9.35], [0.0, 1.344, 9.35], [0.0, 6.72, 9.35], [-3.802, 9.408, 9.35], [0.0, 4.032, 9.35], [-3.802, 4.032, 9.35], [-3.798, 5.358, 11.236], [3.811, 5.391, 11.22], [0.001, 5.384, 11.231], [-1.911, 9.398, 11.266], [1.908, 4.045, 11.256], [-1.884, 4.035, 11.239], [-1.906, 6.726, 11.273], [-5.695, 6.731, 11.258], [-1.894, 1.342, 11.238], [-1.944, 8.075, 13.118], [-5.698, 8.092, 13.09], [-1.885, 2.674, 13.052], [-3.828, 6.668, 13.138], [0.022, 1.343, 13.148], [-0.019, 6.748, 13.142], [-3.8, 9.478, 13.172], [-0.008, 4.053, 13.165], [-3.804, 4.013, 13.184], [1.764, 9.2, 15.171], [0.168, 5.542, 15.28], [3.758, 8.626, 16.598], [-0.381, 10.614, 15.386], [-0.844, 8.007, 15.51], [1.86, 11.277, 16.563], [-2.297, 12.328, 15.299], [-2.813, 10.076, 16.271], [0.413, 13.136, 15.351], [-5.066, 12.076, 15.326], [-5.373, 9.457, 15.25], [0.462, 9.502, 17.82], [-0.26, 7.104, 18.098], [2.914, 10.045, 18.744], [-1.306, 11.494, 18.009], [-1.909, 9.078, 18.742], [-2.755, 6.642, 18.822], [-2.815, 13.472, 18.825], [-3.765, 10.972, 18.732], [-4.329, 8.566, 17.76], [2.178, 7.569, 18.508], [-6.074, 10.585, 17.651], [0.884, 8.2, 21.051], [0.193, 5.756, 21.051], [3.303, 8.689, 21.051], [-0.844, 10.155, 21.051], [-1.535, 7.711, 21.051], [1.575, 10.644, 21.051], [-2.572, 12.11, 21.051], [-3.263, 9.666, 21.051], [-0.153, 12.599, 21.051], [-4.991, 11.621, 21.051], [-5.682, 9.177, 21.051], [0.538, 9.666, 23.421], [-0.153, 7.222, 23.421], [2.958, 10.155, 23.421], [-1.19, 11.621, 23.421], [-1.881, 9.177, 23.421], [-2.572, 6.734, 23.421], [-2.918, 13.576, 23.421], [-3.609, 11.132, 23.421], [-4.3, 8.688, 23.421], [2.266, 7.711, 23.421], [-6.028, 10.644, 23.421]]}, "work_of_adhesion_is_capped": "The calculated work to part is larger than the metal's own work of cohesion, so the work of adhesion is the latter. The work to part is the interface's, and a margin of under about 0.1 J/m² doesn't settle which would break first.", "run_times": ["search of a film's placings with PET-MAD (89 atoms): 127 s on 16 vCPUs (AMD EPYC).", "r²SCAN+rVV10 relaxation of a slab, 5 runs (44 to 89 atoms): 78 to 838 s each on 16 vCPUs (Intel Xeon)."]}